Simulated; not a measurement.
{"formula": "Y3Pd12In", "space_group": "P4/mmm", "property": "orbital make-up of the electronic states", "method": {"name": "r²SCAN, with Löwdin's projections of the states", "program": "our DFT code", "known_error": "In our tests on 61 crystals, our DFT code and VASP agreed within 0.05 eV on a centre and 1 point on a share nine times in ten, but another choice of orbitals often changes a share by 10 to 60% of itself, and typically moves a centre by 0.1 eV, or by 0.3 for an early metal's d and 0.7 for a metal's p."}, "notes": ["Our DFT code projects the states on free atoms' orbitals, made orthogonal by Löwdin's method, and our own script averages over energy, so counts and shares are approximate.", "A shell's centre is the mean energy of the middle 80% of its filled states, over all its element's atoms, and its marks are the means around their 10% and 90% points. Its count includes its share of the bonds, so a formally empty shell has one too.", "Energies are from the Fermi level, and states are counted down to −12 eV, or −17 for Y 4d, In 5s and In 5p. A shell may have gaps between its marks, so its centre is a mean and needn't be a level. Weight in a distant band can pull a mark far out, and the centre too.", "Densities of states are of both spins, and are converged to about 5%, except beside narrow peaks and in dips. Those at the Fermi level are averaged over about 0.1 eV, so beside a steep edge they take in its tail.", "The rest of the states lies in shells that aren't named, such as most elements' outer s, or in no orbital, as between the atoms. Most metals' empty p shells aren't projected on, so their neighbours' counts and shares take in part of that weight.", "The d shell of Y is wide enough to take in part of the neighbours' states, so its weight in the filled states and at the Fermi level can be too high.", "These states are calculated without spin–orbit coupling, which would split In 5p."], "values": {"filled_shells": {"Y 4d": {"electrons_per_atom": 2.0, "centre_eV": -2.74, "lower_mark_eV": -4.3, "upper_mark_eV": -0.6}, "Pd 4d": {"electrons_per_atom": 9.4, "centre_eV": -2.5, "lower_mark_eV": -4.1, "upper_mark_eV": -0.9}, "In 5s": {"electrons_per_atom": 1.2, "centre_eV": -5.58, "lower_mark_eV": -7.6, "upper_mark_eV": -0.5}, "In 5p": {"electrons_per_atom": 1.8, "centre_eV": -3.67, "lower_mark_eV": -5.2, "upper_mark_eV": -1.3}}, "states_at_the_fermi_level_per_eV_per_atom": 0.48, "mean_states_per_eV_per_atom_in_ranges_from_the_fermi_level": {"−1.5 to 0 eV": 1.17, "−0.3 to 0 eV": 0.74, "0 to 0.3 eV": 0.3, "0 to 1.5 eV": 0.17}, "shares_at_the_fermi_level_percent": {"Pd 4d": 59, "Y 4d": 14, "In 5p": 2, "In 5s": 2, "the rest": 23}, "states_at_the_fermi_level_per_eV_per_atom_of_its_element": {"Y 4d": 0.36, "Pd 4d": 0.38, "In 5s": 0.12, "In 5p": 0.17}}, "structure": {"cell": {"a": 4.081, "c": 16.222}, "sites": [["Y", "1a", 0, 0, 0], ["Y", "2g", 0, 0, 0.254], ["Pd", "1c", 0.5, 0.5, 0], ["Pd", "1d", 0.5, 0.5, 0.5], ["Pd", "2h", 0.5, 0.5, 0.2529], ["Pd", "4i", 0, 0.5, 0.1264], ["Pd", "4i", 0, 0.5, 0.3803], ["In", "1b", 0, 0, 0.5]], "relaxed_in": "r²SCAN", "starting_structure": "a calculated one from the Alexandria database"}, "ground_state": {"method": "r²SCAN", "program": "our DFT code", "energy_above_hull_meV_per_atom": 8, "magnetic_order": "none"}, "notes_on_the_results": {"notes": ["Within 1.5 eV of the Fermi level the density of states, per eV and atom and averaged over about 0.1 eV, is highest (2.16) at the lower end of that range. Within 1.5 eV of the Fermi level it is lowest (0.095) at +1.25 eV."]}, "run_times": {"this_property": ["Our DFT code, r²SCAN single point with density of states (16 atoms, 243 k-points, 1,024-point k-mesh for the density of states): 66 s on 16 vCPUs (Intel Xeon)."]}}